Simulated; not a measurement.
{"material": "amorphous Ta₇₁Ge₅Te₂₄ oxide", "nominal_atomic_percent": {"Ge": 1.49, "O": 70.19, "Ta": 21.16, "Te": 7.15}, "how_its_cells_were_made": "The learned potential PET-MAD-S 1.6 cooled 6 melts of about 100 atoms (starting temperature 4200 to 4300 K) at 91 to 94 K/ps, with its pressure corrected to DFT's, to 45% of their starting temperature, and then to 300 K in a few ps. VASP, in r²SCAN+rVV10 without spin, then relaxed each glass's atoms and volume at 0 K. Springs kept the hot anions from pairing. So fast a quench leaves more disorder than a real glass has, and the composition may really crystallise or unmix.", "cell": "Number 5 of 6. One cell's values scatter about the glass's.", "atoms_in_the_cell": {"Ge": 1, "O": 73, "Ta": 22, "Te": 8}, "structure": {"method": "A learned potential's quench, last relaxed in r²SCAN+rVV10 by our DFT code.", "cubic_cell_side_angstrom": 11.486, "positions_angstrom": {"Ge": [[0.32, 9.05, 6.68]], "O": [[3.64, 8.57, 9.37], [6.74, 4.25, 1.4], [9.12, 9.53, 3.33], [7.6, 5.13, 10.04], [3.29, 6.03, 6.1], [11.17, 11.15, 0.99], [3.47, 4.92, 3.48], [9.72, 1.65, 11.32], [8.8, 3.99, 4.82], [4.97, 3.9, 9.41], [1.49, 4.11, 6.77], [7.65, 9.03, 5.52], [2.58, 1.59, 7.61], [2.36, 5.42, 8.77], [7.96, 1.95, 3.59], [6.88, 9.46, 1.14], [7.45, 7.06, 0.67], [6.7, 10.81, 3.72], [0.73, 2.23, 0.54], [8.62, 0.39, 1.63], [5.37, 1.62, 7.26], [8.33, 1.07, 9.3], [0.53, 7.38, 7.28], [5.09, 5.98, 10.65], [2.66, 6.24, 11.28], [10.77, 5.09, 6.44], [4.02, 11.39, 2.41], [3.62, 10.58, 11.26], [5.02, 6.14, 2.04], [9.11, 7.57, 10.07], [2.41, 3.09, 10.24], [4.42, 3.97, 0.41], [0.35, 1.63, 5.94], [0.94, 5.22, 4.26], [10.03, 8.64, 5.91], [6.82, 4.96, 6.65], [1.35, 8.83, 10.53], [9.74, 5.59, 8.47], [0.54, 5.96, 1.49], [0.99, 9.61, 5.12], [6.1, 0.2, 0.32], [0.09, 6.33, 10.02], [1.67, 0.39, 10.05], [5.27, 6.83, 8.17], [6.13, 3.87, 3.76], [5.46, 7.47, 5.4], [8.85, 3.08, 7.41], [6.73, 8.68, 9.94], [10.74, 7.38, 3.57], [1.45, 0.59, 3.29], [2.68, 0.18, 5.41], [10.87, 10.71, 6.74], [4.55, 4.0, 5.99], [8.55, 5.92, 3.13], [10.94, 1.44, 8.46], [0.16, 3.8, 8.78], [4.85, 1.41, 4.85], [9.88, 8.72, 0.88], [7.0, 2.47, 10.93], [4.95, 9.04, 2.88], [3.91, 2.52, 2.46], [8.48, 10.5, 10.68], [8.48, 0.05, 5.66], [4.82, 8.39, 0.38], [10.44, 0.19, 3.95], [8.59, 6.57, 5.7], [7.07, 7.88, 3.44], [9.46, 3.48, 1.86], [1.43, 9.78, 7.95], [4.98, 10.32, 5.88], [2.49, 2.73, 4.61], [0.96, 8.41, 1.51], [3.88, 10.93, 8.42]], "Ta": [[0.37, 5.55, 7.96], [6.23, 4.13, 10.91], [4.93, 10.38, 1.07], [0.94, 2.39, 7.56], [8.39, 0.17, 3.67], [1.1, 7.17, 11.41], [8.88, 7.65, 4.22], [8.14, 4.08, 2.96], [7.9, 0.71, 11.26], [6.05, 7.63, 1.81], [8.2, 8.76, 11.35], [3.27, 1.2, 3.66], [2.53, 4.52, 5.1], [5.17, 7.72, 9.94], [5.9, 9.28, 4.62], [4.83, 4.22, 2.35], [3.41, 4.75, 10.12], [4.03, 0.35, 6.84], [0.57, 0.03, 4.92], [2.43, 10.06, 9.51], [8.87, 4.81, 6.45], [5.17, 6.03, 6.51]], "Te": [[9.42, 5.76, 10.33], [8.95, 10.06, 6.72], [5.98, 2.75, 5.73], [2.35, 1.54, 11.35], [1.0, 6.78, 3.13], [9.53, 2.52, 9.11], [10.61, 1.53, 1.5], [10.94, 9.63, 2.18]]}}, "density": {"method": "The volume that VASP's r²SCAN+rVV10 gave after the learned potential's quench.", "known_error": "It was 4% from the measured density (root mean square) in 45 oxide glasses and dense films.", "g_per_cm3": 6.84}, "thermal_conductivity": {"method": "Calculated by the harmonic theory of Allen and Feldman, in r²SCAN+rVV10 without spin, by our plane-wave PAW DFT code. That relaxed the cell's atoms again at its volume, to 0.003 eV/Å, and found its force constants by perturbation theory, at 500 eV and Γ. They were interpolated to 4×4×4 wavevectors, with the long-ranged forces of the Born charges. A mode's diffusivity sums its couplings to the others by the heat flux, and we gave that sum's delta function a Gaussian's standard deviation of 1 meV, which is four spacings of the lower half of the modes. The modes have Bose–Einstein statistics, and the structure is frozen at every temperature. Anharmonicity, the long free paths of sound waves, any electrons' heat and a film's interfaces are left out.", "known_error": "It usually reads low, and it failed its check on films. For about 55 bulk oxide glasses at room temperature, it gave a median 0.8 of the measured value, and 0.65 to 1.1 for eight in ten. About a quarter of those were measured as diffusivities, which we multiplied by our own heat capacities. For 19 oxide and nitride films the median was 0.8 too, but that range was 0.5 to 1.6, and it predicted the changes between one laboratory's films no better than assuming none. In–Zn and In–Ga–Zn oxides read 0.45 to 0.75, and no oxide of Hf or Zr could be checked. Other temperatures are nearly unchecked, and the cold values can be much lower still, as Si₃N₄'s was at 100 K.", "at_300_k_w_per_m_k": 0.643, "along_x_y_and_z_at_300_k_w_per_m_k": [0.649, 0.728, 0.552], "by_temperature_w_per_m_k": {"100 K": 0.336, "150 K": 0.451, "200 K": 0.535, "250 K": 0.597, "300 K": 0.643, "400 K": 0.704, "500 K": 0.739, "600 K": 0.761}}, "dielectric_response": {"method": "Perturbation theory in r²SCAN+rVV10 by our DFT code, on a shifted 2×2×2 mesh, with the ions' part from the harmonic modes at Γ. One soft mode can dominate that part in a cell.", "known_error": "These weren't themselves checked against measurements. In 356 oxide cells both constants were a median 2% above those of a method in VASP, whose static constant erred by about 25% against measured oxides. That one was 1.6 to 1.8 times too high for five of nine films with much La or Zr, and only 0.4 to 0.6 of the four highest measured constants, those of Nb₂O₅, SrTa₂O₆, LaLuO₃ and a bismuth borate.", "electronic_dielectric_constant": 4.35, "static_dielectric_constant": 22.1, "mean_born_charges_e": {"Ge": 4.3, "O": -2.47, "Ta": 6.39, "Te": 4.43}}, "run_times": ["r²SCAN+rVV10 relaxation, perturbation theory with a field and Allen–Feldman sums in our DFT code (104 atoms): 676 s on 16 vCPUs (AMD EPYC)."]}